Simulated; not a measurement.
{"formula": "Cs2Bi2Ga2O7", "space_group": "P-3m1", "property": "relaxed structure and formation energy", "method": {"name": "r²SCAN", "program": "dft", "known_error": "On oxides and halides in our tests, it missed measured formation enthalpies by 0.07 eV per atom and volumes by 1% on average. Its competing phases and elements may have used any of our builds. Put on one zero, their energies agreed within 0.13 meV per atom in nine of ten, but about one magnetic run in fifty ended in another state."}, "notes": ["A learned potential took the relaxation's first steps, and DFT finished it. No distortion of lower symmetry was looked for, except any that an order of spins or orbitals brings, so the crystal may be unstable against one.", "The values with spin–orbit coupling rest on a further run, with no atom moved. All the others leave it out. In our tests on four compounds of Pb, formation energies lay 0.12 eV per atom below measured enthalpies on average without the coupling, and 0.03 below with it.", "The hull is built from a list of measured and predicted phases of these elements, in the same method. Most of those were relaxed by a learned potential and then loosely by DFT, which in a few left the potential's cell as it was.", "Without spin–orbit coupling, which lowers free atoms of Tl, Pb, Bi and Po, the cohesive energy is too high.", "A label such as O1 counts that element's sites, in the structure's order.", "Our list of phases has no other structure of this formula, so none was compared."], "values": {"formation_energy_eV_per_atom": -1.735, "energy_above_hull_meV_per_atom": 0, "cohesive_energy_eV_per_atom": 4.16, "band_gap_eV": 3.82, "gap_is_direct": false, "least_direct_gap_eV": 3.86, "density_g_per_cm3": 5.69, "volume_Å3_per_atom": 21.0, "magnetic_order": "none", "formation_energy_with_spin_orbit_eV_per_atom": -1.682, "band_gap_with_spin_orbit_eV": 3.73, "least_direct_gap_with_spin_orbit_eV": 3.76, "dimensions_of_bonding": 3, "is_polar": false, "nearest_neighbours_Å": {"Ga–O": 1.81, "Bi–O": 2.06, "Cs–O": 3.19}, "neighbours": {"Cs": "9 O (6 at 3.19 and 3 at 3.32 Å)", "Bi": "3 O at 2.06 Å [BiO₃ trigonal pyramid]", "Ga": "4 O (1 at 1.81 and 3 at 1.85 Å) [GaO₄ tetrahedron]", "O1": "2 Ga at 1.81 Å (180° apart)", "O2": "1 Ga at 1.85 Å, 1 Bi at 2.06 Å (Ga–O–Bi 124°) and 3 Cs (2 at 3.19 and 1 at 3.32 Å)"}, "shortest_distances_of_other_pairs_Å": {"Bi–Ga": 3.45, "Ga–Ga": 3.61, "Cs–Cs": 3.8, "Cs–Ga": 3.89}, "lowest_mixture_of_other_formulas": [{"formula": "Cs2Bi4O7", "space_group": "C2/c", "share_of_atoms": 0.4, "formation_energy_eV_per_atom": -1.412, "structure_is_from": "the Materials Project"}, {"formula": "CsGaO2", "space_group": "Cmce", "share_of_atoms": 0.369, "formation_energy_eV_per_atom": -1.995, "structure_is_by_analogy": true}, {"formula": "Bi2Ga4O9", "space_group": "Pbam", "share_of_atoms": 0.231, "formation_energy_eV_per_atom": -1.841, "structure_is_from": "the Materials Project"}], "energy_above_that_mixture_meV_per_atom": -9}, "structure": {"cell": {"a": 5.914, "c": 9.011}, "sites": [["Cs", "2d", "1/3", "2/3", 0.408], ["Bi", "2d", "1/3", "2/3", 0.8554], ["Ga", "2c", 0, 0, 0.2005], ["O", "1a", 0, 0, 0], ["O", "6i", 0.1682, 0.8318, 0.7248]], "relaxed_in": "r²SCAN", "before_relaxation": {"source": "a calculated one, made by putting other elements into a structure from the Materials Project or the Crystallography Open Database and relaxing it with the learned potential PET-OMat", "space_group": "P-3m1", "cell": {"a": 6.007, "c": 9.255}, "sites": [["Cs", "2d", "1/3", "2/3", 0.4057], ["Bi", "2d", "1/3", "2/3", 0.8542], ["Ga", "2c", 0, 0, 0.1974], ["O", "1a", 0, 0, 0], ["O", "6i", 0.1671, 0.8329, 0.726]]}}, "notes_on_the_results": {"notes": ["Through its 3 O, Bi shares corners with 3 Ga. Through its 4 O, Ga shares corners with 3 Bi and 1 Ga (Ga–O–Ga 180°). That count leaves out Cs.", "The formation energy is relative to bcc Cs, rhombohedral Bi, α-Ga and O₂ molecules.", "The relaxed crystal is itself among the listed phases, one from our own calculations.", "No moments survive from a start with parallel spins.", "The band gap is indirect, from L to K. The least direct gap lies at K.", "Without spin–orbit coupling, a wide gap in r²SCAN of an oxide of Bi is typically within about 10% of the measured edge of absorption."]}, "run_times": {"relaxation_and_ground_state": ["r²SCAN single point, 3 runs (13 atoms): from 10 s (36 k-points) to 17 s (196 k-points) on 4 vCPUs (Intel Xeon), summing to 40 s.", "r²SCAN relaxation (13 atoms, 36 k-points, 4 steps): 17 s on 4 vCPUs (Intel Xeon).", "r²SCAN single point with band energies, 2 runs (13 atoms, 36 k-points): 20 s (bands at 48 k-points) and 23 s (bands at 36 k-points) on 4 vCPUs (Intel Xeon).", "r²SCAN+SOC single point with band energies (13 atoms, 36 k-points, bands at 11 k-points): 10 s on 16 vCPUs (Intel Xeon).", "Together these used 9.3 vCPU-minutes."]}}